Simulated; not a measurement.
{"formula": "NiIr2", "space_group": "Cmcm", "property": "a calculation that gave no result", "of": {"calculation": "the spins' linear response", "settings": {"transition": "Néel", "functional": "r2SCAN"}}, "method": {"name": "the spins' linear response, for the crystal as relaxed in r²SCAN", "program": "dft"}, "caution": "The crystal's structure or ground state is in some doubt; see the notes after the results.", "structure": {"cell": {"a": 7.895, "b": 4.563, "c": 4.359}, "sites": [["Ni", "4c", 0, 0.1717, 0.25], ["Ir", "8g", 0.1635, 0.6745, 0.25]], "relaxed_in": "r²SCAN", "starting_structure": "a calculated one from the Alexandria database"}, "ground_state": {"method": "r²SCAN", "program": "dft", "energy_above_hull_meV_per_atom": 71, "magnetic_order": "antiferromagnetic", "kind_of_order_is_decided_in_this_method": false}, "notes_on_the_results": {"notes": ["The calculation in r²SCAN gave no ordering temperature. In this calculation the moments die, so there is nothing to couple.", "The remaining notes are on the crystal's structure and ground state.", "Another structure of this formula, one from Alexandria in space group Immm, lies 64 meV per atom below the crystal.", "The magnetic order is undecided, since the lowest states are too close to rank with confidence. Only some starts reach its moments, and DFT often gives such a metal moments that the real one lacks, so this one's may not be real.", "Spin–orbit coupling takes the ground state's largest spin moment from 0.38 to 0.17 μB."]}, "run_times": {"this_calculation": ["r²SCAN single point (12 atoms, 90 k-points, spin-polarised, light settings): 16 s on 4 vCPUs (AMD EPYC)."]}}